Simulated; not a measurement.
{"formula": "MnHf3Se8", "space_group": "R-3m", "property": "band gap", "method": {"name": "HSE06, without phonons or spin–orbit coupling", "program": "dft", "known_error": "In our tests HSE06 left no gap in two magnets that are measured to have one of about 1 eV or more."}, "notes": ["The calculation keeps the crystal's symmetry, so it could miss a gap that needs orbitals or charges to order, or atoms to pair.", "The remaining notes are on the crystal's structure and ground state.", "Without a U, r²SCAN+rVV10 can turn an insulating sulfide or selenide with moments into a metal, as r²SCAN did GaV₄S₈ in our tests, though most such metals had no gap in HSE06 either.", "r²SCAN+rVV10 can give a metal moments that are too large, or that the real one lacks, and can choose the wrong order."], "values": {"band_gap_eV": 0.0}, "structure": {"cell": {"a": 7.388, "c": 18.908}, "sites": [["Mn", "3a", 0, 0, 0], ["Hf", "9e", 0.5, 0, 0], ["Se", "6c", 0, 0, 0.25], ["Se", "18h", 0.1597, 0.8403, 0.081]], "relaxed_in": "r²SCAN+rVV10", "starting_structure": "a calculated one from the Alexandria database"}, "ground_state": {"method": "r²SCAN+rVV10", "program": "dft", "energy_above_hull_meV_per_atom": 50, "band_gap_eV": 0.0, "band_gap_with_spin_orbit_eV": 0.0, "magnetic_order": "ferromagnetic"}, "notes_on_the_results": {"notes": ["It isn't counted as a half-metal in HSE06: the minority spin has a gap of 1.06 eV, but the Fermi level lies at or beyond its lower edge.", "The remaining notes are on the crystal's structure and ground state.", "The crystal's relaxation began in space group C2/m with 12 atoms in the primitive cell, and ended within 0.03 Å of the higher symmetry of space group R-3m."]}, "run_times": {"this_property": ["HSE06 single point with band energies (12 atoms, 4×4×4 k-mesh, bands at 1 k-point, spin-polarised): 1.7 min on 16 vCPUs (AMD EPYC).", "HSE06 single point with band energies (12 atoms, 4×4×4 k-mesh, bands at 1 k-point, spin-polarised): 69 s on 32 vCPUs (AMD EPYC).", "PBEsol+U single point, 2 runs (12 atoms, 2×2×2 k-mesh, spin-polarised): 8 to 9 s each on 4 vCPUs (AMD EPYC).", "PBEsol+U search for the lowest filling of the orbitals (12 atoms, 2×2×2 k-mesh, spin-polarised, light settings): 8 s on 4 vCPUs (AMD EPYC).", "Together these used 65 vCPU-minutes."]}}